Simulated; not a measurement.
{"formula": "CaMg2Sb2", "space_group": "P-3m1", "property": "refractive index and optical absorption", "method": {"name": "r²SCAN+rVV10 by independent particles, moved to HSE06's gap, without excitons, local fields, phonons or spin–orbit coupling", "program": "dft", "known_error": "In our tests on 54 crystals with direct gaps over 1.2 eV, it missed the refractive index measured below the gap by 3% on average, while Abbe numbers were about a quarter too high, and absorption near the edge was often only half the measured."}, "notes": ["If p, d or f levels of Sb form a band edge, spin–orbit coupling mixes them, which can brighten a weak or forbidden transition, though not one that parity forbids.", "The onsets share the error of HSE06's gap. In our tests on 150 semiconductors to which it gave 1 to 4 eV, HSE06 missed the measured gap by 0.3 eV on average, and was up to about 1 eV too narrow in ionic ones.", "The remaining notes are on the crystal's structure and ground state.", "Without spin–orbit coupling, a narrow gap in r²SCAN+rVV10 of a compound of Sb, Te, Hg or Tl can be too wide as well as too narrow.", "With spin–orbit coupling a gap in r²SCAN+rVV10 is usually too narrow, so it needn't be nearer the real one than the gap without."], "caution": "Some of these results are doubtful; see the notes after them.", "values": {"refractive_index_at_long_wavelengths": 3.04, "electronic_permittivity": 9.23, "refractive_index_at_589_nm": 3.61, "refractive_index_at_589_nm_by_polarisation": {"across c": 3.56, "along c": 3.71}, "birefringence_at_long_wavelengths": 0.066, "birefringence_at_589_nm": 0.144, "abbe_number": null, "onset_of_direct_absorption_at_1_per_μm_eV": 2.48, "onset_above_band_gap_eV": 1.16, "onset_of_direct_absorption_at_10_per_μm_eV": 2.65, "direct_absorption_at_589_nm_per_μm": 0, "efficiency_of_an_ideal_solar_cell_0.5_μm_thick_by_direct_absorption_percent": 6.3}, "structure": {"cell": {"a": 4.648, "c": 7.523}, "sites": [["Ca", "1a", 0, 0, 0], ["Mg", "2d", "1/3", "2/3", 0.3687], ["Sb", "2d", "1/3", "2/3", 0.7549]], "relaxed_in": "r²SCAN+rVV10", "starting_structure": "a measured one from the Crystallography Open Database"}, "ground_state": {"method": "r²SCAN+rVV10", "program": "dft", "energy_above_hull_meV_per_atom": 0, "magnetic_order": "none"}, "notes_on_the_results": {"notes": ["Every transition is moved up by 0.07 eV, which makes the least direct gap 2.06 eV, as in HSE06. The band gap in HSE06 is 1.32 eV, and without phonons nothing is absorbed between the two.", "The transition across r²SCAN+rVV10's least direct gap, at Γ, is forbidden or nearly so: its Kane energy 2|p|²/m is under 0.01 eV. The first transition at that point whose mean Kane energy is 1 eV or more lies 0.46 eV higher.", "Direct absorption that is under 1 per μm, but can still matter in a thick piece, begins at the least direct gap of 2.06 eV.", "The polarisations' onsets lie close together: their spread, from where one reaches 1 per μm to where all do, is 0.05 eV.", "Up to 9 eV, the mean ε₂, smoothed, has a peak of 21 at 3.5 eV.", "The mean index rises by 0.8866 from 656 to 486 nm, for an Abbe number of 2.9, which doesn't count, since the crystal absorbs at or near those wavelengths.", "Sunlight (AM1.5G) offers 35.4 mA/cm² above the band gap of 1.32 eV, of which a film 500 nm thick on a mirror, with no reflection at its front, absorbs 7.0. With only the radiative loss of a perfect absorber with that gap, a film's efficiency would be 6.3%. That counts only direct absorption. With so indirect a gap a real film also absorbs with a phonon's help, as silicon does, and could be far more efficient.", "Spin–orbit coupling, which is left out, narrows the least direct gap by 0.18 eV, and may move the onsets by as much."]}, "run_times": {"this_property": ["HSE06 single point with band energies (5 atoms, 144 k-points, bands at 1 k-point): 14 s on 16 vCPUs (AMD EPYC).", "r²SCAN+rVV10 single point with independent-particle optics, 2 runs (5 atoms, 144 k-points): 12 s (1 k-point for the optics, 15 empty bands) and 1.7 min (31 empty bands) on 4 vCPUs (AMD EPYC).", "Together these used 11 vCPU-minutes."]}}